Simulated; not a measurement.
{"formula": "Ba3ZnRuIrO9", "space_group": "P-3m1", "property": "electric field gradients and quadrupole couplings", "method": {"name": "r²SCAN", "program": "dft", "known_error": "These runs use the DFT code's usual PAW data, as the ground state did."}, "notes": ["The gradients are for atoms at rest. Vzz is the tensor's principal value of largest size. A coupling is the size of eQVzz/h, for the isotope's tabulated quadrupole moment Q (Stone, IAEA, INDC(NDS)-0833, 2021). A site's number counts its element's sites in the structure's order.", "Spin–orbit coupling is left out, which can move the gradients at and beside Ir. In our tests it moved some heavy elements' by next to nothing, and Bi's in Bi₂Se₃ by over half.", "The remaining notes are on the crystal's structure and ground state.", "The magnetic orders were compared without spin–orbit coupling, which is strong on Ru and Ir, and can change which is lowest.", "r²SCAN can choose the wrong magnetic order, or give one to a crystal that really has none."], "caution": "Some of these results are doubtful; see the notes after them.", "structure": {"cell": {"a": 5.78, "c": 14.242}, "sites": [["Ba", "2c", 0, 0, 0.2488], ["Ba", "2d", "1/3", "2/3", 0.0877], ["Ba", "2d", "1/3", "2/3", 0.4108], ["Zn", "1a", 0, 0, 0], ["Zn", "1b", 0, 0, 0.5], ["Ru", "2d", "1/3", "2/3", 0.6533], ["Ir", "2d", "1/3", "2/3", 0.8443], ["O", "6i", 0.1716, 0.8284, 0.5835], ["O", "6i", 0.1706, 0.8294, 0.9171], ["O", "6i", 0.484, 0.516, 0.7496]], "relaxed_in": "r²SCAN", "starting_structure": "a calculated one from the Materials Project"}, "values": {"sites": {"Ba1": {"Vzz_1e21_V_per_m2": 0.97, "asymmetry": 0.9, "isotope": "137Ba", "quadrupole_coupling_size_MHz": 5.54, "highest_NQR_line_MHz": 3.12}, "Ba2": {"Vzz_1e21_V_per_m2": 4.27, "asymmetry": 0.45, "isotope": "137Ba", "quadrupole_coupling_size_MHz": 24.4, "highest_NQR_line_MHz": 12.6}, "Ba3": {"Vzz_1e21_V_per_m2": 3.63, "asymmetry": 0.18, "isotope": "137Ba", "quadrupole_coupling_size_MHz": 20.7, "highest_NQR_line_MHz": 10.4}, "Zn1": {"Vzz_1e21_V_per_m2": -1.38, "asymmetry": 0.64, "isotope": "67Zn", "quadrupole_coupling_size_MHz": 4.07, "highest_NQR_line_MHz": 1.14}, "Zn2": {"Vzz_1e21_V_per_m2": 0.65, "asymmetry": 0.92, "isotope": "67Zn", "quadrupole_coupling_size_MHz": 1.92, "highest_NQR_line_MHz": 0.514}, "Ru": {"Vzz_1e21_V_per_m2": -0.83, "asymmetry": 0.35, "isotope": "101Ru", "quadrupole_coupling_size_MHz": 9.26, "highest_NQR_line_MHz": 2.71}, "Ir": {"Vzz_1e21_V_per_m2": -13.4, "asymmetry": 0.41, "Vzz_axis": "towards a neighbouring O", "isotope": "191Ir", "quadrupole_coupling_size_MHz": 265, "highest_NQR_line_MHz": 136}, "O1": {"Vzz_1e21_V_per_m2": 7.98, "asymmetry": 0.09, "isotope": "17O", "quadrupole_coupling_size_MHz": 4.94, "highest_NQR_line_MHz": 1.48}, "O2": {"Vzz_1e21_V_per_m2": 10.6, "asymmetry": 0.09, "isotope": "17O", "quadrupole_coupling_size_MHz": 6.59, "highest_NQR_line_MHz": 1.97}, "O3": {"Vzz_1e21_V_per_m2": -7.76, "asymmetry": 0.43, "isotope": "17O", "quadrupole_coupling_size_MHz": 4.8, "highest_NQR_line_MHz": 1.39}}}, "ground_state": {"method": "r²SCAN", "program": "dft", "energy_above_hull_meV_per_atom": 5, "magnetic_order": "antiferromagnetic"}, "notes_on_the_results": {"notes": ["By Löwdin's projections in the DFT code, Ir's d orbitals hold 6.84 electrons, and dxy + dx²−y² − (dxz + dyz)/2 − dz² is −0.25, with z along the axis of Vzz. These counts move charge from anions to cations, so they compare only between sites with like neighbours, and to about 0.03 electron. A positive imbalance makes Vzz more positive, but uneven p orbitals, which aren't counted, often outweigh it.", "The gradient at Ir is less sure than the known error says.", "The gradients are those of the magnetic state, whose order, uneven filling of the orbitals or slight distortion can give a site a gradient or an asymmetry that the structure's symmetry forbids. Where it makes a site's atoms differ, the largest is given. Vzz runs from +9.2 to +10.6 at O2 and from −7.76 to −7.09 at O3. An NQR line leaves out the hyperfine field of that order, which would split it.", "The gradient at Ir or Ru depends on how its open d shell is filled, which spin–orbit coupling, left out here, can change. In our tests on four salts of Fe with nearly degenerate d orbitals, the splittings were mostly 1.6 to 3 times too large.", "Where the asymmetry is near 1, Vzz's sign and axis say little.", "The remaining notes are on the crystal's structure and ground state.", "In its magnetic order, a distortion strains the crystal by up to 0.3% and shifts atoms by up to 0.02 Å, which is averaged out in the structure that is given.", "Without a U, the gap in r²SCAN of a compound with moments on an open d shell can be several times too narrow.", "We don't give the band gap with spin–orbit coupling, which is in doubt."]}, "run_times": {"this_property": ["r²SCAN single point with electric field gradients (60 atoms, 64 k-points, spin-polarised): 2.1 min on 16 vCPUs (Intel Xeon).", "r²SCAN single point (60 atoms, 64 k-points, spin-polarised): 4.8 min on 16 vCPUs (AMD EPYC).", "Together these used 1.8 vCPU-hours."]}}